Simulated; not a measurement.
{"formula": "Bi2O2ICl", "space_group": "P4mm", "property": "effective masses", "method": {"name": "r²SCAN+rVV10 without spin–orbit coupling or phonons, as the bare bands' conductivity masses, averaged over each edge's carriers at 300 K", "program": "The DFT code and BoltzTraP2 26.3.1", "known_error": "Without spin–orbit coupling, masses in compounds of Tl, Pb, Bi, Po or At can be far off, and in our tests on two lead chalcogenides were about four times the measured ones or more."}, "notes": ["A carrier's mass is the harmonic mean over directions.", "The distance to the next band is the least at one k-point, among the states within 0.1 eV of the edge.", "Spin–orbit coupling on its heavy atoms can change the masses markedly.", "Values are capped at 50 mₑ. A heavier mass is only rough, and the interpolation's noise can make it far too light.", "The remaining notes are on the crystal's structure and ground state.", "The gap in r²SCAN+rVV10 is typically 20 to 30% too narrow, by our tests.", "With spin–orbit coupling a gap in r²SCAN+rVV10 is usually too narrow, so it needn't be nearer the real one than the gap without."], "structure": {"cell": {"a": 3.934, "c": 8.356}, "sites": [["Bi", "1a", 0, 0, 0], ["Bi", "1b", 0.5, 0.5, 0.2963], ["O", "2c", 0.5, 0, 0.1484], ["I", "1a", 0, 0, 0.5187], ["Cl", "1b", 0.5, 0.5, 0.8417]], "relaxed_in": "r²SCAN+rVV10", "starting_structure": "a calculated one, made by putting other elements into a structure from the Materials Project or the Crystallography Open Database and relaxing it with the learned potential PET-OMat"}, "values": {"electron_mass_mₑ": 0.39, "electron_masses_by_direction_mₑ": {"in the ab plane": 0.29, "along c": 1.0}, "electron_density_of_states_mass_mₑ": 0.44, "effective_density_of_conduction_states_at_300_K_per_cm3": 7.3e+18, "conduction_bottom_at": "Z", "distance_to_the_next_conduction_band_eV": 0.69, "hole_mass_mₑ": 0.78, "hole_masses_by_direction_mₑ": {"in the ab plane": 0.52, "along c": "over 50"}, "hole_density_of_states_mass_mₑ": 3.2, "effective_density_of_valence_states_at_300_K_per_cm3": 1.5e+20, "valence_top_at": "X", "distance_to_the_next_valence_band_eV": 0.52}, "ground_state": {"method": "r²SCAN+rVV10", "program": "dft", "energy_above_hull_meV_per_atom": 12, "magnetic_order": "none"}, "notes_on_the_results": {"notes": ["Holes, whose edge lies at X: 0.52 mₑ in the ab plane and 390 along c, with a harmonic mean of 0.78. Their density-of-states mass, with all bands and valleys, is 3.25 mₑ. At the edge's own wavevector, the next band lies 0.76 eV lower. Among the states within 0.1 eV of the edge, that vertical distance falls to about 0.52 eV."]}, "run_times": {"this_property": ["r²SCAN+rVV10 single point with band energies, 2 runs (6 atoms, 64 k-points): 15 s (bands at 50 k-points) and 17 s (bands at 181 k-points) on 4 vCPUs (Intel Xeon).", "r²SCAN+rVV10 single point with band energies, 4 runs (6 atoms, 64 k-points): from 8 s (bands at 251 k-points) to 29 s (bands at 320 k-points) on 16 vCPUs (Intel Xeon), summing to 55 s.", "BoltzTraP2, band interpolation and Boltzmann transport (6 atoms, 3 bands, 689 irreducible k-points): 18 s on 4 vCPUs (AMD EPYC).", "Together these used 18 vCPU-minutes."]}}